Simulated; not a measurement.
{"fragment": "W(C6H6)", "formula": "WC6H6", "abbreviations": {"C6H6": "benzene, C6H6"}, "face": "W(110)", "about": "Part of a network of reactions for the thermal atomic layer deposition of W on itself. The slab was cut from the crystal at rev-vdW-DF2's lattice (a = 3.172 Å), and is 6.7 Å thick, with its lowest 50% of atoms held. In rev-vdW-DF2's tests of this slab with Cl, CO and an adatom, a finer k-mesh than the energies' moved an energy of adsorption by up to 0.04 eV (2.1%), a wider cell (where the site was the same) by 0.010 eV (0.5%), and more held layers by 0.02 eV (0.8%), where the percentages are of those energies' mean size.", "method": "Plane-wave PAW DFT. rev-vdW-DF2 made the structures and vibrations, from starts that learned potentials proposed, and r²SCAN+rVV10, optB88-vdW and RPBE are single points on those structures. optB88-vdW is close kin to rev-vdW-DF2, so their agreement shows little, and RPBE has no dispersion, so it binds large fragments too weakly. A star marks what is adsorbed. Each fragment is alone in its cell on a clean face, where a film that grows is crowded and rough. Energies are electronic, with no zero-point energy unless they say so. The slab is W64, with its lowest 32 atoms held, in a cell of 1.14 nm² by 25 Å, with a dipole correction. Its k-mesh is 3×3 for structures and 3×3 for energies, which are extrapolated from a Gaussian smearing of 0.2 eV. Each energy had a search for lower electronic states. rev-vdW-DF2's also tested for a magnet, and the other methods have spin only where it found one. Free molecules and solids were relaxed in rev-vdW-DF2 too, in cells and meshes of their own, and each method has one cutoff for them and the slab. Atoms count as bonded within 1.22 times the sum of their covalent radii plus 0.1 Å, and hollows of different stacking aren't told apart. Wavenumbers are with the slab held still, so by the reduced mass the stretch of a bond to one of its atoms is too low, by up to about half where that atom is much the lighter.", "search": "The learned potential PET-MAD relaxed 112 starts, which were made by docking it at random sites. It then tried 96 changes to the lowest. Another learned potential relaxed 144 more starts. DFT relaxed 7 of the proposed structures. Its state came from none of those searches' starts, but from a second search or a saddle's descent.", "known_errors": ["Against 9 binding energies of H, O and small molecules on Ru, Rh and Ir, derived from measurements, the mean absolute error was 0.33 eV (29% of the mean size) in rev-vdW-DF2, 0.49 (43%) in r²SCAN+rVV10, 0.33 (29%) in optB88-vdW and 0.29 (25%) in RPBE. In rev-vdW-DF2, all of them were too strong. RPBE's error is mostly that of NH₃ and two alkanes, which it binds too weakly or not at all. In rev-vdW-DF2, 7 differences between them of over 0.2 eV (0.61 on average) were 25% off, and 100% had the right sign. So rev-vdW-DF2 missed our pass mark (0.2 eV and 25%, with differences under 50% off and 85% right in sign). Trends between faces are barely tested. No measured case had a halogen, a precursor or a large ligand, or was on Mo or a compound.", "In all 26 whole reactions that were checked against tabulated enthalpies (of metal halides, carbonyls and RuO₄), all four methods put the way from the gaseous precursor to the film too far uphill, by a mean 1.6 to 1.9 eV a molecule (47% to 57% of the mean size). Their spread doesn't show this error, and how it's shared among the steps is unknown.", "A random 75 early fragments were searched again, about three times as hard and from another seed. In rev-vdW-DF2 that found a state over 0.1 eV lower (3% of a mean formation energy) in 6 of them, by at most 0.8 eV. The larger ones among them had had about 50 to 65 starts on PET-MAD, where later ones have 112."], "formation_energy_eV": {"reaction": "W(solid) + 6 CH4(g) → W(C6H6)* + 9 H2(g)", "rev-vdW-DF2": 5.17, "r²SCAN+rVV10": 5.76, "optB88-vdW": 5.31, "RPBE": 7.42, "range": "2.25 eV, 38% of their mean size (0.59 eV without RPBE)", "signs": "agree"}, "in_rev-vdW-DF2": {"bonded": "W to 4 W; C to 2 W (×2); C to 1 W (×3); C to 3 W", "bonds_to_the_slab_Å": {"W1–W(s)": [2.46, 2.46, 2.77, 2.89], "C2–W(s)": [2.49, 2.61], "C4–W(s)": [2.2], "C6–W(s)": [2.49, 2.61], "C8–W(s)": [2.21], "C10–W(s)": [2.45, 2.63, 2.64], "C12–W(s)": [2.21]}, "own_bonds_Å": {"W1–C4": 2.46, "C2–C4": 1.48, "W1–H5": 2.15, "C4–C6": 1.48, "C6–C8": 1.44, "C8–C10": 1.47, "C2–C12": 1.44, "C10–C12": 1.46}, "bader_charge_e": -1.24, "bader_charges_e": {"W1": -0.02, "C2": -0.2, "C4": -0.3, "C6": -0.2, "C8": -0.2, "C10": -0.27, "C12": -0.2}, "work_function_eV": {"clean": 5.02, "with_it": 4.03}, "d_band_centre_of_the_bonded_atoms_when_clean_eV": 0.0, "largest_move_of_a_slab_atom_Å": 0.17, "wavenumbers_cm-1": "83 91 112 159 185 185 235 245 279 503 533 539 542 609 670 695 808 834 854 872 881 912 964 1009 1053 1059 1085 1220 1234 1303 1309 1325 1364 2488 2769 2996 3001 3072 3074", "poses_and_their_eV_above_it_on_the_structures_mesh": [["W to 4 W; C to 2 W (×2); C to 1 W (×3); C to 3 W", 0.0], ["W to 4 W; C to 1 W (×3); C to 2 W (×2); C to 3 W", 0.0], ["W to 4 W", 0.46], ["W to 4 W; C to 1 W (×2); C to 2 W (×2)", 0.7], ["W to 4 W; C to 2 W (×2)", 0.78], ["W to 4 W; C to 1 W (×2); C to 3 W", 0.94]], "structure_Å": "W1 0.00 0.00 1.87; C2 3.33 -0.81 2.23; H3 3.42 0.23 2.57; C4 1.97 -1.39 2.36; H5 1.37 -0.96 3.22; C6 1.88 -2.86 2.23; H7 0.94 -3.30 2.58; C8 3.05 -3.70 2.27; H9 3.02 -4.65 2.81; C10 4.34 -3.06 2.01; H11 5.23 -3.69 2.26; C12 4.52 -1.63 2.27; H13 5.40 -1.27 2.80; W(s) -1.86 1.32 0.09; W(s) -0.98 -1.28 0.02; W(s) 0.88 1.35 0.02; W(s) 1.78 -1.26 0.17; W(s) 4.54 -1.26 0.10; W(s) 2.70 -3.86 0.10; W(s) 5.49 -3.88 0.01"}, "notes_on_the_results": {"doubts": ["It has a ring that lies on the slab, and holds its W by only one carbon, so it's well on the way to splitting."]}, "run_times": ["a search for a fragment's poses with the learned potential PET-MAD (77 atoms): 352 s on 16 vCPUs (Intel Xeon).", "relaxations with a learned potential, and not DFT (77 atoms): 10 s on one shared H100.", "rev-vdW-DF2 relaxation of a slab, 8 runs (64 to 77 atoms): 78 to 1,540 s each on 16 vCPUs (AMD EPYC, Intel Xeon).", "rev-vdW-DF2 single point on a slab, with a search for lower electronic states, 3 runs (64 to 77 atoms): 122 to 919 s each on 16 vCPUs (AMD EPYC, Intel Xeon).", "r²SCAN+rVV10 single point on a slab, with a search for lower electronic states, 2 runs (64 to 77 atoms): 138 to 151 s each on 16 vCPUs (AMD EPYC).", "optB88-vdW single point on a slab, with a search for lower electronic states, 2 runs (64 to 77 atoms): 45 to 181 s each on 16 vCPUs (AMD EPYC, Intel Xeon).", "RPBE single point on a slab, with a search for lower electronic states, 2 runs (64 to 77 atoms): 29 to 65 s each on 16 vCPUs (AMD EPYC).", "rev-vdW-DF2 force constants of an adsorbate by finite differences in the DFT code, 3 runs (77 atoms): 853 to 2,788 s each on 16 vCPUs (AMD EPYC, Intel Xeon)."]}